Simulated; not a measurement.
{"formula": "SrPd", "space_group": "Cmcm", "property": "vacancy", "of": {"defect": "Pd vacancy", "charge": 0}, "method": {"name": "r²SCAN supercell, relaxed in a fixed cell", "program": "dft", "known_error": "In 25 pure metals the vacancy's energy was 0.3 eV from the measured one on average and up to 1.1 eV off; no alloy or metallic compound was checked, and of magnetic compounds only two oxides, whose O vacancies were 0.3 and 0.9 eV too high."}, "notes": ["It is in a supercell of 48 atoms that repeats every 11.3 Å.", "In the compound the chemical potential of Pd is at most its element's, and wherever it is lower, the vacancy costs less by as much."], "structure": {"cell": {"a": 4.244, "b": 11.335, "c": 4.514}, "sites": [["Sr", "4c", 0, 0.139, 0.25], ["Pd", "4c", 0, 0.429, 0.25]], "relaxed_in": "r²SCAN", "starting_structure": "a calculated one from the Materials Project"}, "values": {"formation_energy_with_its_atom_put_in_its_element_eV": 1.09, "the_same_with_no_atom_moved_eV": 1.19, "element_as": "fcc Pd (space group Fm-3m, ferromagnetic in r²SCAN, unlike the real metal; the moments lower that metal by about 10 meV per Pd atom)", "change_of_net_moment_muB": 0.0}, "ground_state": {"method": "r²SCAN", "program": "dft", "energy_above_hull_meV_per_atom": 0, "magnetic_order": "none"}, "notes_on_the_results": {"notes": ["Relaxing moves the nearest atoms: 2 Pd by 0.03 Å outwards; 7 Sr by between 0.03 Å inwards and 0.13 Å outwards.", "A learned potential (PET-OMat) gave DFT its first guess, and found no other low minimum by pushing the atoms around this vacancy."]}, "run_times": {"this_property": ["The learned potential PET-OMat, relaxations of a supercell with a vacancy (47 atoms, 1 defect position): 31 s on 16 vCPUs (AMD EPYC).", "r²SCAN relaxation in a fixed cell, 2 runs (16 k-points, 4 steps): 26 s (48 atoms) and 35 s (47 atoms) on 16 vCPUs (AMD EPYC).", "r²SCAN single point, 4 runs (47 atoms): from 24 s (16 k-points) to 86 s (16 k-points, spin-polarised) on 16 vCPUs (AMD EPYC), summing to 4.2 min.", "r²SCAN single point, 2 runs (4 atoms): 5 s (192 k-points) and 13 s (1,500 k-points) on 4 vCPUs (AMD EPYC).", "Together these used 93 vCPU-minutes.", "Its runs, timed or not, include those on the perfect crystal, but not any shared ones behind its element's energy."]}}